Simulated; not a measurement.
{"formula": "Ba2SiO4", "space_group": "Pnma", "property": "the gap and the moments in a hybrid functional", "method": {"name": "a hybrid functional, starting from the crystal as relaxed in r²SCAN", "program": "dft", "settings": {"hybrid": "B3LYP"}, "run_in": "B3LYP", "as_run": ["The DFT code calculated the crystal as relaxed in r²SCAN, with no atom moved, in B3LYP, which has 20% exact exchange at every range, with parameters fitted to molecules."], "in_general": "Bands and any moments are made self-consistent in the hybrid from the ground state's magnetic order, with atoms held and without spin–orbit coupling. The less a crystal screens, the more exact exchange it needs. In our tests against 125 nonmagnetic solids' measured gaps, HSE06 was mostly nearer where PBE0 gave under 5 eV, which averaged 0.5 too wide. PBE0 was nearer above. Beyond 6.5 eV both fell short. The DFT code gives the levels and the moments, and our own scripts find the band edges among them."}, "notes": ["The DFT code calculated the crystal as relaxed in r²SCAN, with no atom moved, in B3LYP, which has 20% exact exchange at every range, with parameters fitted to molecules."], "structure": {"cell": {"a": 7.521, "b": 5.802, "c": 10.257}, "sites": [["Ba", "4c", 0.0086, 0.25, 0.1943], ["Ba", "4c", 0.3389, 0.25, 0.9155], ["Si", "4c", 0.272, 0.25, 0.5794], ["O", "4c", 0.194, 0.25, 0.4291], ["O", "4c", 0.4886, 0.25, 0.584], ["O", "8d", 0.1929, 0.0189, 0.6499]], "relaxed_in": "r²SCAN", "starting_structure": "a calculated one from the Materials Project"}, "values": {"band_gap_by_B3LYP_in_eV": 6.84}, "notes_on_the_results": {"notes": ["Band gap (B3LYP): 6.84 eV, direct, at Γ. r²SCAN's own gap is 5.40 eV, and direct."]}, "run_times": {"this_calculation": ["B3LYP single point with band energies (28 atoms, 18 k-points, bands at 7 k-points): 3.5 min on 16 vCPUs (Intel Xeon)."]}}